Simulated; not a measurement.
{"formula": "NbVAl", "space_group": "Imma", "property": "plasma frequency and Fermi velocity", "method": {"name": "r²SCAN", "program": "The DFT code and BoltzTraP2 26.3.1", "known_error": "In our tests on 28 metals, its plasma frequencies missed the measured ones by 13% in the median and were mostly too high, most of all in the magnets Fe and FeSn, at 1.7 and 2.6 times the measured."}, "notes": ["BoltzTraP2 interpolated the bands from 1240 irreducible k-points. The sums over the Fermi surface are at 300 K, without spin–orbit coupling. The plasma frequency is Drude's, unscreened. All electrons are taken to have one mean free path λ, which isn't calculated. Correlations that make electrons heavier are left out.", "These are the figures of the magnetic order that is given, and can change much with that order."], "caution": "The crystal's structure or ground state is in some doubt; see the notes after the results.", "values": {"plasma_frequency_eV": 3.01, "rms_fermi_velocity_1e5_m_per_s": 2.7, "resistivity_times_mean_free_path_1e-16_ohm_m2": 16.2, "lowest_plasma_frequency_eV": 2.6, "highest_plasma_frequency_eV": 3.4, "resistivity_times_mean_free_path_along_best_axis_1e-16_ohm_m2": 12.9, "resistivity_times_mean_free_path_along_worst_axis_1e-16_ohm_m2": 20.7}, "structure": {"cell": {"a": 4.91, "b": 5.168, "c": 7.401}, "sites": [["Nb", "4e", 0, 0.25, 0.6307], ["V", "4c", 0.25, 0.25, 0.25], ["Al", "4a", 0, 0, 0]], "relaxed_in": "r²SCAN", "starting_structure": "a calculated one from the Alexandria database"}, "ground_state": {"method": "r²SCAN", "program": "dft", "energy_above_hull_meV_per_atom": 107, "magnetic_order": "antiferromagnetic"}, "notes_on_the_results": {"notes": ["The plasma frequency is 3.40 eV along b, 2.99 along c and 2.60 along a, with a root mean square of 3.01. On their own k-mesh, these sums have 0.75 states per eV and atom at the Fermi level.", "The resistivity times λ is 12.9 × 10⁻¹⁶ Ω m² along b, 17.0 along c and 20.7 along a, with a harmonic mean of 16.2.", "The remaining notes are on the crystal's structure and ground state.", "Only some starts reach its moments, and DFT often gives such a metal moments that the real one lacks, so this one's may not be real."]}, "run_times": {"this_property": ["r²SCAN single point with band energies, 8 runs (12 atoms, 500 k-points, spin-polarised): from 27 s (bands at 80 k-points) to 50 s (bands at 320 k-points) on 16 vCPUs (AMD EPYC), summing to 5.5 min.", "BoltzTraP2, band interpolation and Boltzmann transport, 4 runs (12 atoms): from 7 s (18 bands, 80 irreducible k-points) to 15 s (20 bands, 1,240 irreducible k-points) on 4 vCPUs (AMD EPYC), summing to 36 s.", "Together these used 90 vCPU-minutes."]}}